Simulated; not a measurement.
{"formula": "BaCuSi4O10", "space_group": "P4/ncc", "property": "magnetic ground state among collinear orders", "method": {"name": "r²SCAN+U (U = 3 eV on Cu)", "program": "dft", "known_error": "It can choose the wrong order, or give one to a crystal that really has none, and on three antiferromagnets of divalent Cu in our tests, r²SCAN with a U made the strongest coupling 1.3 to 1.9 times the measured one. Its competing phases and elements may have used one too. Put on one zero, their energies agreed within 0.13 meV per atom in nine of ten, but about one magnetic run in fifty ended in another state."}, "notes": ["The moments are spins alone, and a site's is that within a sphere whose radius is about 0.4 of its atom's shortest bond.", "A label such as O3 counts that element's sites, in the structure's order.", "In our tests on ten oxides and oxychlorides of divalent Cu, the gap in r²SCAN with a U missed measured ones by 0.4 eV on average, and was from 1.0 too narrow to 0.4 too wide."], "caution": "Some of these results are doubtful; see the notes after them.", "structure": {"origin_choice": 2, "cell": {"a": 7.459, "c": 16.273}, "sites": [["Ba", "4b", 0.75, 0.25, 0], ["Cu", "4c", 0.25, 0.25, 0.0952], ["Si", "16g", 0.0161, 0.0631, 0.3456], ["O", "8f", 0.527, 0.473, 0.25], ["O", "16g", 0.0008, 0.2218, 0.8637], ["O", "16g", 0.028, 0.1175, 0.091]], "relaxed_in": "r²SCAN+U (U = 3 eV on Cu)", "starting_structure": "a measured one from the Crystallography Open Database"}, "values": {"magnetic_order": "ferromagnetic", "kind_of_order_is_decided_in_this_method": false, "net_moment_μB_per_formula_unit": 1.0, "magnetisation_T": 0.051, "site_moments_μB": {"Cu": 0.74, "O3": 0.05}}, "ground_state": {"method": "r²SCAN+U", "program": "dft", "energy_above_hull_meV_per_atom": 3}, "notes_on_the_results": {"notes": ["The lowest orders that were compared lie within 1 meV per magnetic atom of each other, so in this method the crystal would order only below about 10 K, if at all, unless other pairs of spins couple more strongly.", "The magnetic order is undecided, since the lowest states are too close to rank with confidence. One of them has opposed spins and no net moment, and the values are for another.", "This is the lowest state found from nine collinear starts. With the full k-points, and relaxed only where that promised a gain, the best other state, in which the share of Cu–Cu pairs that are opposed is none at 6.12 Å, all at 7.29 Å and none at 7.46 Å, lies within 0.1 meV per Cu of it.", "The electrons with a U may settle in several states, and this is the lowest that a search found in this cell."]}}